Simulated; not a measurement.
{"property": "segregation of a dopant, solute or vacancy to a planar fault", "host": "Au", "host_structure": "fcc", "fault": "coherent twin boundary on (1 1 1)", "guest": "Sc on a site of Au", "series": ["Guests on sites of Au at the coherent twin boundary on (1 1 1) in fcc Au"], "definition": "A segregation energy is that of the cell with the guest at a site, less that with it at the reference, 7.2 Å from the fault's middle. A negative one means that the fault binds the guest.", "method": "r²SCAN in VASP 6.6.1, with plane waves and PAW, in a fixed periodic cell of 168 sites, in which the faults lie 17 Å apart and the guest 10.1 Å from its images. The learned potential PET-MAD, which knows no charge, relaxed 12 starts, with the guest or its neighbours pushed off each site. r²SCAN relaxed every atom, from each ideal site, with no shake to break a start's symmetry. It took the PAW files Au and Sc_sv, and our own optimiser moved the atoms. Any Bader charges are critic2's, on VASP's grid, and any moments are within the PAW spheres. The plane waves had a cutoff of 350 eV, with Gaussian smearing of 0.2 eV, and energies are taken to zero width. It was relaxed on 4×4×1 k-points, and its energy is on 6×6×2. Each final structure was run with and without spin, on the coarser mesh, and the lower state kept. PBEsol and RPBE repeated the main sites as single points on r²SCAN's structures, at 350 and 350 eV. The structures were scaled by 0.989 for PBEsol and 1.017 for RPBE, which brings the pure host to that functional's own volume. There is no spin–orbit coupling, and no vibration or temperature. Neighbours are listed out to 3.56 Å, or to 1.22 times the nearest one's distance if that is more. The clean fault's and the perfect crystal's values are from smaller cells, with their own meshes and cutoffs.", "known_errors": "No segregation energy has been checked directly. The changes that they imply in an intrinsic fault's energy missed their check against four measured alloys of Cu and Ag, with 5 to 10% of solute: all fell, as measured, but the median error was 75% (8 mJ/m²), and the three of Cu fell too far. Wider or longer cells, or denser k-meshes, moved the energies of ten substitutional solutes in nonmagnetic elemental metals by 0.005 eV (5%) on average, and at most by 0.02. Larger cells weren't tried in compounds. A search with three times the starts and no symmetry changed one of 13 cases drawn at random, none of them an interstitial, by over 0.01 eV. That was Ni in TiN, by 0.06, which can leave its site in several directions. A metal's expansion is an estimate, corrected by the finer mesh's stress and a guessed stiffness, and can differ by 0.05 Å from its relaxed structure's. Any checks and tests that are quoted were made in another program, our DFT code, on like cells. On six nonmagnetic solutes in metals, the two programs' segregation energies differed on average by 0.005 eV (6%) in r²SCAN, and 0.006 (9%) in PBEsol and RPBE.", "segregation_energy_on_the_site_nearest_the_fault's_middle_eV": {"r2SCAN": 0.026, "PBEsol": 0.029, "RPBE": 0.02}, "agreement": "The methods agree on the sign. They span 0.009, or 36% of their mean size.", "lowest_site_near_the_fault": {"height_ang": -2.39, "segregation_energy_eV": {"r2SCAN": -0.009, "PBEsol": -0.007, "RPBE": -0.008}}, "sites": [{"height_ang": 0.0, "segregation_energy_eV": {"r2SCAN": 0.026, "PBEsol": 0.029, "RPBE": 0.02}, "r2SCAN": {"without_the_guest": {"stacking": "hexagonal", "neighbours_ang": "6 Au at 2.918, 6 Au at 2.928"}, "neighbours_ang": "6 Au at 2.902, 6 Au at 2.916", "move_off_the_site_ang": 0.0, "bader_charge_e": 1.7, "segregation_on_the_coarser_mesh_eV": 0.003}}, {"height_ang": -2.39, "segregation_energy_eV": {"r2SCAN": -0.009, "PBEsol": -0.007, "RPBE": -0.008}, "r2SCAN": {"without_the_guest": {"stacking": "cubic", "neighbours_ang": "9 Au at 2.918, 3 Au at 2.928"}, "neighbours_ang": "6 Au at 2.898, 6 Au at 2.910", "move_off_the_site_ang": 0.01, "bader_charge_e": 1.7, "segregation_on_the_coarser_mesh_eV": -0.015}}, {"height_ang": -4.78, "segregation_energy_eV": {"r2SCAN": -0.005}, "r2SCAN": {"without_the_guest": {"stacking": "cubic", "neighbours_ang": "12 Au at 2.918"}, "neighbours_ang": "6 Au at 2.899, 6 Au at 2.907", "move_off_the_site_ang": 0.0, "bader_charge_e": 1.7, "segregation_on_the_coarser_mesh_eV": -0.007}}, {"height_ang": -7.16, "role": "the reference", "stands_at_eV": 0.0, "r2SCAN": {"without_the_guest": {"stacking": "cubic", "neighbours_ang": "12 Au at 2.918"}, "neighbours_ang": "6 Au at 2.899, 6 Au at 2.906", "move_off_the_site_ang": 0.0, "bader_charge_e": 1.7}}], "change_in_the_fault's_energy_for_each_percent_of_those_sites_mJ_per_m2": {"about": "It's an estimate for dilute guests spread at random, with no segregation. One part sums the energies on the 3 atomic planes of Au nearest the fault, and is uncertain by about 0.3, from the reference alone. The other is from the clean fault's energies in our DFT code under biaxial strains of ±2%, as each per cent changes the lattice by +0.038%, taken as alike along all axes.", "r2SCAN": 0.5, "its_parts": {"from_the_sites": 0.2, "from_the_lattice": 0.3}}, "relaxation_volume_at_the_reference_from_the_cell's_pressure_r2SCAN_ang3": 2.0, "clean_fault_r2SCAN": {"energy_mJ_per_m2": 14.7, "expansion_along_the_normal_ang": 0.02, "volume_for_each_site_ang3": 17.6}, "perfect_crystal_r2SCAN": {"space_group": "Fm-3m (225)", "unstrained_cell_to_which_the_indices_refer": {"a_ang": 4.127, "b_ang": 4.127, "c_ang": 4.127, "alpha": 90.0, "beta": 90.0, "gamma": 90.0}, "bulk_modulus_at_fixed_shape_and_sites_GPa": 155}, "structures_r2SCAN": {"about": "The atoms are those nearest the guest, in Å from it, with z along the fault's normal.", "cell_ang": [[8.754, -5.054, 0.0], [0.0, 10.108, 0.0], [0.0, 0.0, 33.417]], "at_a_height_of_0.0_ang": ["Sc 0.000 0.000 0.000", "Au 1.452 2.513 0.000", "Au 2.902 0.002 0.000", "Au -1.450 -2.514 0.000", "Au 1.450 -2.514 0.000", "Au -2.902 0.002 0.000", "Au -1.452 2.513 0.000", "Au 1.453 0.839 -2.386", "Au 1.453 0.839 2.386", "Au 0.000 -1.677 -2.386", "Au 0.000 -1.677 2.386", "Au -1.453 0.839 -2.386", "Au -1.453 0.839 2.386", "Au -2.915 -1.683 -2.397", "Au -2.915 -1.683 2.397", "Au 2.915 -1.683 -2.397", "Au 2.915 -1.683 2.397", "Au 0.000 3.366 -2.397", "Au 0.000 3.366 2.397", "Au -4.376 -2.527 0.000", "Au 0.000 5.053 0.000", "Au 4.376 -2.527 0.000", "Au 1.456 -4.219 -2.399", "Au 1.456 -4.219 2.399", "Au -2.926 3.370 -2.399", "Au -2.926 3.370 2.399", "Au -1.458 -0.842 -4.785", "Au -1.458 -0.842 4.785", "Au 1.458 -0.842 -4.785", "Au 1.458 -0.842 4.785"], "at_the_reference": ["Sc 0.000 0.000 0.000", "Au 1.449 2.510 -0.001", "Au 2.899 0.000 -0.001", "Au -1.449 -2.510 -0.001", "Au 1.449 -2.510 -0.001", "Au -2.899 0.000 -0.001", "Au -1.449 2.510 -0.001", "Au -1.453 -0.839 2.373", "Au 1.453 -0.839 2.373", "Au 0.000 1.678 2.373", "Au 1.453 0.839 -2.374", "Au 0.000 -1.677 -2.374", "Au -1.453 0.839 -2.374", "Au 2.919 1.685 2.390", "Au 0.000 -3.371 2.390", "Au -2.919 1.685 2.390", "Au -2.919 -1.685 -2.391", "Au 2.919 -1.685 -2.391", "Au 0.000 3.371 -2.391", "Au 4.377 2.527 -0.001", "Au 0.000 -5.054 -0.001", "Au -4.377 2.527 -0.001", "Au 2.922 -3.370 2.386", "Au 1.457 -4.216 -2.387", "Au -1.457 4.216 2.386", "Au -2.922 3.370 -2.387", "Au 1.458 0.842 4.772", "Au 0.000 -1.683 4.772", "Au -1.458 0.842 4.772", "Au -1.458 -0.842 -4.774"]}, "run_times": ["r²SCAN relaxation of the perfect crystal, in VASP (1 atoms): 424 s on 16 vCPUs (AMD EPYC).", "r²SCAN relaxation of a fault, with single points of it and of the perfect crystal, in VASP (14 atoms): 2,223 s on 32 vCPUs (AMD EPYC).", "a search of a guest's sites and forms on the learned potential PET-MAD (168 atoms): 55 s on 16 vCPUs (AMD EPYC).", "r²SCAN runs of the wide cell without a guest, in VASP, 2 runs (168 atoms): 4,463 to 20,557 s each on 32 vCPUs (AMD EPYC).", "r²SCAN relaxation and single point of a guest at one site, in VASP, 4 runs (168 atoms): 9,350 to 16,889 s each on 32 vCPUs (AMD EPYC, Intel Xeon).", "PBEsol search for the perfect crystal's volume, in VASP (1 atoms): 59 s on 16 vCPUs (Intel Xeon).", "PBEsol single points on r²SCAN's structures, in VASP, 3 runs (168 atoms): 5,656 to 7,342 s each on 32 vCPUs (AMD EPYC, Intel Xeon).", "RPBE search for the perfect crystal's volume, in VASP (1 atoms): 77 s on 16 vCPUs (Intel Xeon).", "RPBE single points on r²SCAN's structures, in VASP, 3 runs (168 atoms): 6,837 to 7,367 s each on 32 vCPUs (AMD EPYC, Intel Xeon)."]}